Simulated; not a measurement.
{"formula": "Cu3Cr(PO4)4", "space_group": "Pm", "property": "relaxed structure and formation energy", "method": {"name": "r²SCAN", "program": "dft", "known_error": "On oxides and halides in our tests, it missed measured formation enthalpies by 0.07 eV per atom and volumes by 1% on average. Its competing phases and elements may have used any of our builds. Put on one zero, their energies agreed within 0.13 meV per atom in nine of ten, but about one magnetic run in fifty ended in another state."}, "notes": ["A learned potential took the relaxation's first steps, and DFT finished it. No distortion of lower symmetry was looked for, except any that an order of spins or orbitals brings, so the crystal may be unstable against one.", "The hull is built from a list of measured and predicted phases of these elements, in the same method. Most of those were relaxed by a learned potential and then loosely by DFT, which in a few left the potential's cell as it was.", "In our tests the cohesive energies of 22 transition metals missed by 0.4 eV per atom on average, and a compound carries its elements' errors in proportion.", "A label such as Cu1 counts that element's sites, in the structure's order.", "Our list of phases has no other structure of this formula, so none was compared.", "r²SCAN can choose the wrong magnetic order, or give one to a crystal that really has none."], "caution": "Some of these results are doubtful; see the notes after them.", "values": {"formation_energy_eV_per_atom": -1.767, "energy_above_hull_meV_per_atom": 92, "cohesive_energy_eV_per_atom": 4.86, "band_gap_eV": 0.08, "gap_is_direct": false, "least_direct_gap_eV": 0.21, "density_g_per_cm3": 3.62, "volume_Å3_per_atom": 11.89, "magnetic_order": "ferromagnetic", "kind_of_order_is_decided_in_this_method": false, "net_moment_μB_per_formula_unit": 3.0, "dimensions_of_bonding": 3, "is_polar": true, "nearest_neighbours_Å": {"P–O": 1.5, "Cu–O": 1.83, "Cr–O": 1.89}, "neighbours": {"Cu1": "6 O (1 at 1.83, 3 at 1.84 and 2 at 2.59 Å)", "Cu2": "4 O (2 at 1.84 and 2 at 1.94 Å) [CuO₄, with angles of 90, 95, 141 and 166°]", "Cu3": "4 O (2 at 1.83, 1 at 1.84 and 1 at 1.85 Å) [CuO₄, with angles of 89, 95, 151 and 164°]", "Cr": "6 O at 1.89 to 2.04 Å", "P1, P2, P3 and P4": "4 O at 1.50 to 1.58 Å", "O1, O2, O3, O4, O6, O8 and O9": "1 P at 1.52 to 1.54 Å and 1 Cu at 1.83 to 1.85 Å (P–O–Cu 116 to 140°)", "O5, O7 and O12": "1 P at 1.50 to 1.58 Å and 1 Cr at 1.89 to 1.94 Å (P–O–Cr 131 to 142°)", "O10": "1 P at 1.57 Å, 1 Cu at 1.94 Å and 1 Cr at 2.04 Å", "O11": "1 P at 1.54 Å and 2 Cu at 1.83 and 2.59 Å"}, "shortest_distances_of_other_pairs_Å": {"Cu–Cr": 3.65, "Cu–Cu": 3.95}, "lowest_mixture_of_other_formulas": [{"formula": "Cu2P2O7", "space_group": "C2/c", "share_of_atoms": 0.688, "formation_energy_eV_per_atom": -1.811, "structure_is_from": "the Materials Project"}, {"formula": "CrO(PO4)", "space_group": "P4/n", "share_of_atoms": 0.292, "formation_energy_eV_per_atom": -2.102, "structure_is_from": "the Materials Project"}, {"formula": "O2", "space_group": "C2/m", "share_of_atoms": 0.021, "formation_energy_eV_per_atom": -0.028, "structure_is_from": "the Materials Project"}], "energy_above_that_mixture_meV_per_atom": 92}, "structure": {"cell": {"a": 4.911, "b": 5.9, "c": 9.861, "beta": 92.62}, "sites": [["Cu", "1a", 0, 0, 0], ["Cu", "1a", 0.2608, 0, 0.4917], ["Cu", "1b", 0.5086, 0.5, 0.8848], ["Cr", "1b", 0.852, 0.5, 0.4051], ["P", "1a", 0.4398, 0, 0.8038], ["P", "1a", 0.8268, 0, 0.2891], ["P", "1b", 0.3101, 0.5, 0.5838], ["P", "1b", 0.9683, 0.5, 0.0862], ["O", "1a", 0.1344, 0, 0.3129], ["O", "1a", 0.1339, 0, 0.8295], ["O", "1a", 0.4707, 0, 0.6509], ["O", "1a", 0.7575, 0, 0.1369], ["O", "1b", 0.0316, 0.5, 0.24], ["O", "1b", 0.2692, 0.5, 0.7357], ["O", "1b", 0.6079, 0.5, 0.5548], ["O", "1b", 0.6574, 0.5, 0.0601], ["O", "2c", 0.107, 0.2981, 0.0188], ["O", "2c", 0.1347, 0.309, 0.5105], ["O", "2c", 0.5952, 0.2, 0.8717], ["O", "2c", 0.6976, 0.2129, 0.358]], "relaxed_in": "r²SCAN", "before_relaxation": {"source": "a calculated one from the Alexandria database", "space_group": "Pm", "cell": {"a": 5.101, "b": 5.98, "c": 10.089, "beta": 93.71}, "sites": [["Cu", "1a", 0, 0, 0], ["Cu", "1a", 0.2155, 0, 0.4963], ["Cu", "1b", 0.5067, 0.5, 0.8738], ["Cr", "1b", 0.834, 0.5, 0.3972], ["P", "1a", 0.4194, 0, 0.8006], ["P", "1a", 0.7913, 0, 0.2868], ["P", "1b", 0.312, 0.5, 0.576], ["P", "1b", 0.9567, 0.5, 0.0812], ["O", "1a", 0.0941, 0, 0.3213], ["O", "1a", 0.1263, 0, 0.8289], ["O", "1a", 0.437, 0, 0.6478], ["O", "1a", 0.7641, 0, 0.1326], ["O", "1b", 0.0139, 0.5, 0.2319], ["O", "1b", 0.2698, 0.5, 0.7256], ["O", "1b", 0.5996, 0.5, 0.5494], ["O", "1b", 0.6555, 0.5, 0.0487], ["O", "2c", 0.0959, 0.3006, 0.0153], ["O", "2c", 0.1362, 0.3085, 0.5052], ["O", "2c", 0.5811, 0.1977, 0.8634], ["O", "2c", 0.6612, 0.2102, 0.3444]]}}, "notes_on_the_results": {"notes": ["Through its 6 O, Cu1 shares an edge with 1 P, and corners with 2 Cu (Cu–O–Cu 126°) and 4 P. Through its 4 O, Cu2 shares corners with 2 Cr and 4 P. Through its 4 O, Cu3 shares corners with 2 Cu (Cu–O–Cu 126°) and 4 P. Through its 6 O, Cr shares an edge with 1 P, and corners with 2 Cu and 4 P. Through its 4 O, each P shares edges with 0 to 1 Cu and 0 to 1 Cr, and corners with 2 to 4 Cu and 0 to 2 Cr.", "The formation energy is relative to fcc Cu, antiferromagnetic bcc Cr, black P (measured enthalpies usually start from red P or else from white P, which lies higher) and O₂ molecules.", "The magnetic order is undecided, since the lowest states are too close to rank with confidence.", "The band gap is indirect, from the zone-boundary point k = (0, 0.5, 0.5) to the zone-boundary point k = (0.5, 0, 0). Both edges of the gap belong to the majority spin. The least direct gap within one spin lies at a point near k = (0.22, 0, −0.07). Here k is in the reciprocal axes of the conventional cell.", "Without a U, the gap in r²SCAN of a compound with moments on an open d shell can be several times too narrow."]}, "run_times": {"relaxation_and_ground_state": ["The learned potential PET-OMat, first guess at the structure, which DFT may not use (24 atoms): 15 s on 4 vCPUs (AMD EPYC).", "r²SCAN single point, 2 runs (24 atoms): 28 s (72 k-points, light settings) and 41 s (36 k-points, spin-polarised) on 4 vCPUs (AMD EPYC).", "r²SCAN single point, 28 runs (spin-polarised): from 17 s (24 atoms, 72 k-points, light settings) to 4.0 min (48 atoms, 160 k-points) on 16 vCPUs (AMD EPYC), summing to 24 min.", "r²SCAN relaxation, 4 runs: from 54 s (24 atoms, 140 k-points, 9 steps) to 2.1 min (48 atoms, 64 k-points, spin-polarised, 11 steps) on 16 vCPUs (AMD EPYC), summing to 5.8 min.", "r²SCAN single point with band energies, 2 runs (24 atoms, 320 k-points, spin-polarised): 94 s (bands at 46 k-points) and 2.4 min (bands at 241 k-points) on 16 vCPUs (AMD EPYC).", "Together these used 9.0 vCPU-hours."]}}